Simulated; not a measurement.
{"formula": "CaAu2Zn3", "space_group": "P6/mmm", "property": "electric field gradients and quadrupole couplings", "method": {"name": "r²SCAN", "program": "dft", "known_error": "These runs use's own PAW data, which differ from the ground state's."}, "notes": ["The gradients are for atoms at rest. Vzz is the tensor's principal value of largest size. A coupling is the size of eQVzz/h, for the isotope's tabulated quadrupole moment Q (Stone, IAEA, INDC(NDS)-0833, 2021).", "Spin–orbit coupling is left out, which can move the gradients at and beside Au. In our tests it moved some heavy elements' by next to nothing, and Bi's in Bi₂Se₃ by over half."], "caution": "Some of these results are doubtful; see the notes after them.", "values": {"sites": {"Ca": {"Vzz_1e21_V_per_m2": 3.17, "asymmetry": 0.0, "isotope": "43Ca", "quadrupole_coupling_size_MHz": 3.13, "highest_NQR_line_MHz": 0.671}, "Au": {"Vzz_1e21_V_per_m2": -10.3, "asymmetry": 0.0, "Vzz_axis": "along c", "isotope": "197Au", "quadrupole_coupling_size_MHz": 136, "highest_NQR_line_MHz": 67.9}, "Zn": {"Vzz_1e21_V_per_m2": 6.37, "asymmetry": 0.55, "isotope": "67Zn", "quadrupole_coupling_size_MHz": 18.8, "highest_NQR_line_MHz": 5.36}}}, "structure": {"cell": {"a": 5.402, "c": 4.348}, "sites": [["Ca", "1a", 0, 0, 0], ["Au", "2c", "1/3", "2/3", 0], ["Zn", "3g", 0.5, 0, 0.5]], "relaxed_in": "r²SCAN", "starting_structure": "a calculated one from the Alexandria database"}, "ground_state": {"method": "r²SCAN", "program": "dft", "energy_above_hull_meV_per_atom": 5, "magnetic_order": "none"}, "notes_on_the_results": {"notes": ["At Au, a coarser mesh of k-points changes the gradient by 6%.", "By Löwdin's projections in the DFT code, Au's d orbitals hold 9.74 electrons, and dxy + dx²−y² − (dxz + dyz)/2 − dz² is +0.02, with z along the axis of Vzz. These counts move charge from anions to cations, so they compare only between sites with like neighbours, and to about 0.03 electron. A positive imbalance makes Vzz more positive, but uneven p orbitals, which aren't counted, often outweigh it.", "The gradient at Au is less sure than the known error says. Those of linear gold(I) were 11 to 38% too small, and those of square-planar gold(III) up to 1.9 mm/s off, most of all where the measured one is near zero.", "At Ca and Zn, a coarser mesh of k-points may change the gradient by up to a quarter, or by 0.04 × 10²¹ V/m² where it is small."]}, "run_times": {"this_property": ["r²SCAN single point with electric field gradients (6 atoms, 4,275 k-points): 32 s on 4 vCPUs (Intel Xeon).", "r²SCAN single point with electric field gradients on a coarser k-mesh as a check (6 atoms, 2,160 k-points): 17 s on 4 vCPUs (Intel Xeon).", "r²SCAN single point (6 atoms, 891 k-points): 13 s on 4 vCPUs (AMD EPYC).", "Together these used 4.1 vCPU-minutes."]}}